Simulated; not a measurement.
{"formula": "GdInF6", "space_group": "Fm-3m", "property": "magnetic ground state among collinear orders", "method": {"name": "r²SCAN", "program": "dft", "known_error": "On compounds whose moments are Gd's in our tests, it told rightly whether a magnet has a net moment or is an antiferromagnet in 74 of 88, and gave a net moment to 14 of the 68 antiferromagnets. Its competing phases and elements may have used any of our builds. Put on one zero, their energies agreed within 0.13 meV per atom in nine of ten, but about one magnetic run in fifty ended in another state."}, "notes": ["The moments are spins alone, and a site's is that within a sphere whose radius is about 0.4 of its atom's shortest bond.", "The gap of a halide in r²SCAN is typically 25 to 35% too narrow, by our tests."], "caution": "Some of these results are doubtful; see the notes after them.", "structure": {"cell": {"a": 8.583}, "sites": [["Gd", "4a", 0, 0, 0], ["In", "4b", 0.5, 0.5, 0.5], ["F", "24e", 0.2584, 0, 0]], "relaxed_in": "r²SCAN", "starting_structure": "a calculated one from the Alexandria database"}, "values": {"magnetic_order": "ferromagnetic", "kind_of_order_is_decided_in_this_method": false, "net_moment_μB_per_formula_unit": 7.0, "magnetisation_T": 0.52, "site_moments_μB": {"Gd": 6.84}}, "ground_state": {"method": "r²SCAN", "program": "dft", "energy_above_hull_meV_per_atom": 71}, "notes_on_the_results": {"notes": ["The lowest orders that were compared lie within 1 meV per magnetic atom of each other, so in this method the crystal would order only below about 10 K, if at all, unless other pairs of spins couple more strongly.", "The magnetic order is undecided, since the lowest states are too close to rank with confidence. One of them has opposed spins and no net moment, and the values are for another.", "This is the lowest state found from three collinear starts. With the full k-points, and relaxed only where that promised a gain, the best other state, in which the share of Gd–Gd pairs that are opposed is 2/3 at 6.07 Å, lies within 0.1 meV per Gd of it. The gap depends on the order: in r²SCAN and on the same k-points, another state, with opposed spins and no net moment, has a gap that is 0.06 eV wider."]}}